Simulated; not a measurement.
{"formula": "LaCu3Al2", "space_group": "Cmcm", "property": "Bader charges", "method": {"name": "r²SCAN, with Bader's analysis of the density", "program": "our DFT code", "known_error": "In our tests on over 100 crystals, our DFT code's and VASP's mean charges of an element differed by 0.01 e in the median, and by about 0.3 e at most, in perchlorates, where our DFT code's match a calculation with all the electrons."}, "notes": ["A Bader charge is not an oxidation state: in a salt it's usually smaller, and in an alloy it also counts how the atoms share the space.", "Our own script averages the atoms' charges, and gives any maximum of the density on a bond between two like atoms of a non-metal or metalloid to those atoms.", "Electrons between the atoms, as in an electride, count as an atom's unless the density has a maximum there."], "values": {"mean_charges_e": {"La": 1.51, "Cu": -1.38, "Al": 1.31}, "mean_basin_volumes_Å3": {"La": 23.1, "Cu": 20.6, "Al": 9.8}}, "structure": {"cell": {"a": 9.904, "b": 8.076, "c": 5.217}, "sites": [["La", "4c", 0, 0.1887, 0.25], ["Cu", "4c", 0, 0.5728, 0.25], ["Cu", "8g", 0.1866, 0.776, 0.25], ["Al", "8e", 0.2926, 0, 0]], "relaxed_in": "r²SCAN", "starting_structure": "a calculated one from the Alexandria database"}, "ground_state": {"method": "r²SCAN", "program": "our DFT code", "energy_above_hull_meV_per_atom": 19, "magnetic_order": "none"}, "notes_on_the_results": {"notes": ["The remaining notes are on the crystal's structure and ground state.", "The crystal lies 19 meV per atom above another structure of this formula, one from the Materials Project in space group Cmmm."]}, "run_times": {"this_property": ["Our DFT code, r²SCAN single point with Bader charges (12 atoms, 448 k-points): 11 s on 16 vCPUs (AMD EPYC)."]}}